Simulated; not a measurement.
{"formula": "Ba2Mn2S5", "space_group": "C2/m", "property": "magnetic ordering temperature, exchange couplings and magnons", "method": {"name": "r²SCAN linear response, with a classical Monte Carlo", "program": "The DFT code and UppASD 6.0.2"}, "notes": ["These values belong to the calculated collinear order, which may well not be the real one, and another order would have others.", "The spins are turned slightly, with all the electrons free to relax, and the energy is mapped on E = −Σ J e·e over pairs of unit vectors, so a positive J favours parallel spins.", "The model leaves out anisotropy, which can hold a collinear order against a small gain.", "The Curie–Weiss temperature is much rougher than an ordering temperature, and can have the wrong sign where couplings compete.", "A coupling's neighbours are the number of such pairs that an atom of its first site has, on average.", "With the same couplings, quantum spins S would have mean-field and Curie–Weiss temperatures (S + 1)/S times as large as these classical ones.", "The remaining notes are on the crystal's structure and ground state.", "r²SCAN can choose the wrong magnetic order, or give one to a crystal that really has none."], "caution": "Some of these results are doubtful; see the notes after them.", "values": {"neel_temperature_K": null, "mean_field_temperature_K": null, "curie_weiss_temperature_K": -240, "model_keeps_the_order": false, "magnon_bandwidth_meV": null, "mean_spins_with_what_they_induce_μB": {"Mn": 3.91}, "chief_couplings": [{"pair": "Mn–Mn", "distance_Å": 3.53, "neighbours": 2, "spins": "opposed", "J_meV": -12.9}, {"pair": "Mn–Mn", "distance_Å": 4.15, "neighbours": 2, "spins": "parallel", "J_meV": -9.5}, {"pair": "Mn–Mn", "distance_Å": 4.78, "neighbours": 1, "spins": "opposed", "J_meV": -15.3}, {"pair": "Mn–Mn", "distance_Å": 6.33, "neighbours": 2, "spins": "opposed", "J_meV": -3.1}, {"pair": "Mn–Mn", "distance_Å": 7.29, "neighbours": 1, "spins": "parallel", "J_meV": 6.9}]}, "structure": {"cell": {"a": 13.13, "b": 4.15, "c": 8.069, "beta": 93.79}, "sites": [["Ba", "4i", 0.42, 0, 0.6992], ["Mn", "4i", 0.1629, 0, 0.884], ["S", "2a", 0, 0, 0], ["S", "4i", 0.102, 0, 0.6133], ["S", "4i", 0.2495, 0, 0.1524]], "relaxed_in": "r²SCAN", "starting_structure": "a calculated one from the Alexandria database"}, "ground_state": {"method": "r²SCAN", "program": "dft", "energy_above_hull_meV_per_atom": 85, "magnetic_order": "antiferromagnetic"}, "notes_on_the_results": {"notes": ["In this calculation it is an insulator.", "All of one atom's couplings add up to: Mn +34.1 meV. In such a sum each counts as positive where it favours this order. The model fades them out between 7 and 14 Å, and each sum is of the faded ones, though the chief couplings are given whole. In the model, parallel spins lie 48 meV per spin above this order, with the structure held.", "Cooled in UppASD, the model ends in a spiral or canted state, 3.6 meV per spin below this order. That gain is 17.4% of the cooled state's energy. In that state the Mn–Mn pairs at 3.53 Å that are opposed in this order have a mean cosine of −0.42, and the Mn–Mn pairs at 4.15 Å that are parallel in this order have a mean cosine of −0.65.", "In a classical Monte Carlo (UppASD) the cooled state orders at 74 K, against 159 K in mean field. Since that state isn't the collinear order that was calculated, neither of its temperatures is given as a value. Couplings from small turns may not hold so far from the calculated order, so they suggest only that turning some spins would lower it.", "The response is on a k-mesh of 90 points, with a smearing of 0.05 eV.", "For Cr, Mn, Fe and Ni, r²SCAN's couplings are usually too strong (judging by Alaei et al., arXiv:2504.15764). Classical spins order too low, which partly hides that in the temperature.", "The remaining notes are on the crystal's structure and ground state.", "Without a U, the gap in r²SCAN of a compound with moments on an open d shell can be several times too narrow."]}, "run_times": {"this_property": ["r²SCAN single point (18 atoms, 40 k-points, spin-polarised, light settings): 7 s on 16 vCPUs (AMD EPYC).", "r²SCAN single point with exchange couplings (18 atoms, 90 k-points, spin-polarised): 3.9 min on 16 vCPUs (Intel Xeon).", "UppASD, classical Heisenberg Monte Carlo temperature scan with the model's ground state (4 spins and 208 couplings per cell, supercells of some thousands of spins): 2.6 min on 2 vCPUs (AMD EPYC).", "Together these used 69 vCPU-minutes."]}}